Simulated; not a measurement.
{"formula": "NaCa2Si3O8(OH)", "space_group": "P-1", "property": "point defect", "of": {"defect": "Na vacancy"}, "method": {"name": "r²SCAN supercell at one k-point, searched from several starting structures in PBEsol, corrected for its size, and set against HSE06's band edges", "program": "VASP 6.6.1, with our DFT code for the band edges and the permittivity, and pydefect 0.10.1 for the correction", "known_error": "This sort of defect wasn't checked systematically, but donors' levels deeper than 0.1 eV were 0.4 eV from measured ones on average, and anion vacancies' 0.6 eV, and localised holes were up to 0.8 eV too deep; formation energies were 0.5 eV off for Schottky and Frenkel pairs, nearly all in halides, and a like calculation of neutral oxygen vacancies was 0.8 eV off."}, "notes": ["Charges from +1 to −1 were calculated, in a supercell of 96 atoms whose images lie 10.0 Å apart. There, at one mean-value k-point, away from Γ, VASP relaxed six defect structures with PBEsol, and then, with r²SCAN, the best at each charge that the defect held. A relaxation stops, often at its first step in the second functional, once it is predicted to gain under 4 meV more in the first or 8 meV in the second, and that gain is counted. One that runs out of steps may have up to 50 meV left. The size correction (after Kumagai and Oba) uses a static permittivity of 5.9 to 8.0 by axis.", "The remaining notes are on the crystal's structure and ground state.", "The gap in r²SCAN is typically 20 to 30% too narrow, by our tests."], "caution": "Some of these results are doubtful; see the notes after them.", "structure": {"cell": {"a": 7.027, "b": 7.033, "c": 7.971, "alpha": 102.44, "beta": 95.27, "gamma": 90.71}, "sites": [["Na", "2i", 0.1579, 0.2444, 0.4459], ["Ca", "2i", 0.3572, 0.9049, 0.1441], ["Ca", "2i", 0.3588, 0.4159, 0.1528], ["H", "2i", 0.032, 0.1354, 0.1639], ["Si", "2i", 0.1536, 0.5466, 0.784], ["Si", "2i", 0.1637, 0.0989, 0.7797], ["Si", "2i", 0.3552, 0.7645, 0.5486], ["O", "2i", 0.0405, 0.9946, 0.1858], ["O", "2i", 0.0431, 0.3464, 0.1808], ["O", "2i", 0.1137, 0.3085, 0.7346], ["O", "2i", 0.2256, 0.5895, 0.6022], ["O", "2i", 0.2263, 0.9644, 0.5986], ["O", "2i", 0.3224, 0.6038, 0.9388], ["O", "2i", 0.3267, 0.1125, 0.936], ["O", "2i", 0.3746, 0.7132, 0.3458], ["O", "2i", 0.4461, 0.2028, 0.3296]], "relaxed_in": "r²SCAN", "starting_structure": "a measured one from the Crystallography Open Database"}, "values": {"host_band_gap_eV": 6.76, "stable_charges": [0, -1], "further_charges_may_be_stable": true, "transition_levels": [{"charges": "0/-1", "above_valence_band_eV": 1.91, "below_conduction_band_eV": 4.85, "kind": "hole localised at the defect"}], "formation_energy_with_fermi_level_at_valence_band_top_eV": {"0": 1.4, "-1": 3.31}, "formation_energy_with_fermi_level_in_mid_gap_eV": -0.07, "growth_for_these_energies": {"favours_the_defect": "most", "chemical_potentials_from_elements_at_0_K_eV": {"Na": -2.99}, "in_equilibrium_with": ["O₂ gas at 1000 K and 1 bar", "solid CaSiO₃ from the Materials Project", "solid SiO₂ from the Materials Project", "solid Ca₃Si₃O₈(OH)₂ from the Materials Project"]}, "opposite_growth": {"chemical_potentials_from_elements_at_0_K_eV": {"Na": -1.85}, "in_equilibrium_with": ["H₂ gas at 1000 K and 1 bar", "solid CaSiO₃ from the Materials Project", "solid Na₂SiO₃ from the Materials Project"], "adds_to_formation_energy_eV": 1.14}, "unpaired_electrons": {"0": 1, "-1": 0}, "capture_of_a_carrier": {"charge_before": 0, "captures": "electron", "zero_phonon_line_eV": 4.85, "relaxation_energy_eV": 1.34, "mean_phonon_energy_meV": 76, "huang_rhys_factor": 17.6, "classical_barrier_to_nonradiative_capture_eV": 2.3, "emission_peak_if_radiative_eV": 3.51, "emission_width_at_300_K_eV": 0.79}}, "ground_state": {"method": "r²SCAN", "program": "our DFT code", "energy_above_hull_meV_per_atom": 0, "magnetic_order": "none"}, "notes_on_the_results": {"notes": ["Aligned by the mean electrostatic potential, HSE06's valence-band top lies 0.81 eV below r²SCAN's, and its conduction-band bottom 0.28 eV above r²SCAN's, whose gap is 5.66 eV with the supercell's settings. Unless it is said below, a deep level stays put while those edges move, so its depth changes by that edge's shift.", "At the level (0/−1) the hole is localised on a single O (one with 2 Ca and 1 Si neighbours). Its energy is taken from the orbital that it empties, in the distorted cell with that orbital filled, since r²SCAN would spread it out, and moves with the valence-band top from r²SCAN to HSE06. It isn't known whether the defect can turn positive, since no starting structure put a second hole into the first one's distortion.", "At a charge of −1, its nearest H (at first 2.30 Å away) moves about 0.1 Å inwards, and its 6 nearest O (at first 2.30 to 2.56 Å away) move about 0.05 Å outwards. At a charge of 0 the defect has the localised hole. 81% of its orbital is on one O, with 10% on another O nearby. The first O's bond to Si, of 1.59 Å, lengthens by 0.08 Å, and its 2 bonds to Ca, of 2.27 Å, lengthen by 0.20 Å.", "At a charge of 0 the defect can capture an electron from the conduction-band bottom, which frees 4.85 eV. The atoms then move, by 2.0 amu^½ Å in mass-weighted distance, and give 1.34 eV to phonons, so the emission peaks at 3.51 eV. Of that relaxation, 0.40 eV is the correction for the cell's size, mostly for the ions' polarisation beyond it. The motion and its forces are only those within the cell. By the forces that set off that motion, the phonons' mean energy is 76 meV, and so the Huang–Rhys factor is 18. That makes the band 0.75 eV wide at half its height in the cold, and 0.79 eV at 300 K. The two states' parabolas cross 2.3 eV up, which is the classical barrier to capture without light. Any error in HSE06's gap passes into these energies. Stiff modes rule the phonons' mean energy, so the Huang–Rhys factor is a lower bound. In our tests in GaN, this method's emission peaks were 0.15 to 0.9 eV too low.", "With the Fermi level at the valence-band top, Ca on Na's site and a distant vacancy of Ca together cost 0.6 eV less, so there this vacancy may turn into such a pair. By this method a hole also traps itself in the perfect crystal, by 1.15 eV, so no more than the rest of its depth binds it to the defect.", "H₂ and O₂ are taken as no richer than at 1000 K and 1 bar, and all else is at 0 K. With the Fermi level less than 3.45 eV below the conduction-band bottom its energy is below zero, so it would form until it had pushed the Fermi level back.", "HSE06 often makes so wide a gap too narrow, by a few tenths of an eV or, in the widest, by over 2 eV, so levels may lie further from one edge or both than is given, and one just inside the true gap may be missed. The edges' error also passes into the formation energies of charged states, and of those with a shallow or localised carrier."]}, "run_times": {"this_property": ["Our DFT code, r²SCAN single point (32 atoms, 24 k-points): 13 s on 4 vCPUs (Intel Xeon 6975P-C).", "Our DFT code, HSE06 single point with band energies (32 atoms, 18 k-points, bands at 3 k-points): 2.7 min on 16 vCPUs (AMD EPYC).", "Our DFT code, r²SCAN single point with band energies (32 atoms, 48 k-points, bands at 4 k-points): 10 s on 16 vCPUs (AMD EPYC).", "Our DFT code, r²SCAN DFPT Γ-point phonons, permittivity and Born charges with their ground state (32 atoms, 24 k-points, further k-points of its own for the field's response): 69 s on 16 vCPUs (AMD EPYC).", "pydefect, finite-size charge corrections, 13 runs: 2 to 3 s each on 4 vCPUs (AMD EPYC), summing to 35 s.", "Its runs, timed or not, include those on the perfect crystal, and any on an element, but not those behind its hull of competing phases."]}}